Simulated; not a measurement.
{"formula": "C18H12CoN2S2", "space_group": "P2_1/c", "property": "magnetic ground state among collinear orders", "method": {"name": "r²SCAN+rVV10", "program": "dft", "known_error": "On insulators without a U in our tests, it told rightly whether a magnet has a net moment or is an antiferromagnet in 124 of 135, missed measured ordered moments by 0.4 μB on average, and gave an order to 9 of 22 that really have none. Its competing phases and elements may have used one too. Put on one zero, their energies agreed within 0.13 meV per atom in nine of ten, but about one magnetic run in fifty ended in another state."}, "notes": ["The moments are spins alone, and a site's is that within a sphere whose radius is about 0.4 of its atom's shortest bond.", "Without a U, the gap in r²SCAN+rVV10 of a compound with moments on an open d shell can be several times too narrow."], "caution": "Some of these results are doubtful; see the notes after them.", "structure": {"cell": {"a": 3.639, "b": 14.725, "c": 12.741, "beta": 92.43}, "sites": [["N", "4e", 0.0698, 0.1159, 0.0917], ["H", "4e", 0.0153, 0.1871, 0.7931], ["H", "4e", 0.1998, 0.6995, 0.514], ["H", "4e", 0.2253, 0.6685, 0.8919], ["H", "4e", 0.3257, 0.2132, 0.4279], ["H", "4e", 0.2945, 0.0505, 0.6629], ["H", "4e", 0.364, 0.5671, 0.0274], ["Co", "2a", 0, 0, 0], ["C", "4e", 0.0343, 0.2418, 0.7365], ["C", "4e", 0.081, 0.6951, 0.4346], ["C", "4e", 0.0975, 0.7313, 0.8654], ["C", "4e", 0.2019, 0.1755, 0.2671], ["C", "4e", 0.2255, 0.1058, 0.1903], ["C", "4e", 0.3487, 0.16, 0.3698], ["C", "4e", 0.4161, 0.0234, 0.2156], ["C", "4e", 0.4437, 0.5115, 0.1825], ["C", "4e", 0.4812, 0.579, 0.1058], ["S", "4e", 0.4816, 0.5559, 0.6162]], "relaxed_in": "r²SCAN+rVV10", "starting_structure": "a measured one from the Crystallography Open Database"}, "values": {"magnetic_order": "antiferromagnetic", "kind_of_order_is_decided_in_this_method": true, "net_moment_μB_per_formula_unit": 0.0, "site_moments_μB": {"N": [0.03, -0.03], "Co": [2.38, -2.38]}, "list_of_orders": [{"order": "the ground state's order (spins opposed in all of the Co–Co pairs at 3.63 Å and all at 9.75 Å)", "energy_meV_per_magnetic_atom": -13.2}, {"order": "spins opposed in all of the Co–Co pairs at 3.63 Å and half at 9.75 Å", "energy_meV_per_magnetic_atom": -12.9}, {"order": "spins opposed in all of the Co–Co pairs at 3.63 Å and none at 9.75 Å", "energy_meV_per_magnetic_atom": -12.6}, {"order": "parallel spins", "energy_meV_per_magnetic_atom": 0}]}, "ground_state": {"method": "r²SCAN+rVV10", "program": "dft", "energy_above_hull_meV_per_atom": 190}, "notes_on_the_results": {"notes": ["By their coarse meshes of k-points, the list's energies can be several meV off.", "Started from a learned potential's guess instead, DFT relaxes the crystal into another form, with space group P2_1/c and 9.58 Å³ per atom, which is 7 meV per atom lower, and which the energy above the hull doesn't count. That form is antiferromagnetic, with moments of up to 0.88 μB within atomic spheres.", "Spins are opposed in all of the Co–Co pairs at 3.64 Å. The spins form alternating (120) layers, 3.3 Å apart.", "This is the lowest state found from seven collinear starts. The list's distances and energies, per Co, are from rougher runs with fewer k-points, on the structure relaxed from parallel spins. With the two compared states relaxed and with the full k-points, this state lies 14.2 meV per Co below parallel spins. The list leaves out further states, from 0.0 up."]}}